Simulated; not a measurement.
{"formula": "La5CS4", "space_group": "I4/m", "property": "electric field gradients and quadrupole couplings", "method": {"name": "r²SCAN", "program": "dft", "known_error": "In our tests on 74 crystals, 83 quadrupole couplings of various elements lay typically 10% from the measured ones, and within 25% four times in five, though small ones can be far off."}, "notes": ["The gradients are for atoms at rest. Vzz is the tensor's principal value of largest size. A coupling is the size of eQVzz/h, for the isotope's tabulated quadrupole moment Q (Stone, IAEA, INDC(NDS)-0833, 2021). A site's number counts its element's sites in the structure's order."], "caution": "Some of these results are doubtful; see the notes after them.", "values": {"sites": {"La1": {"Vzz_1e21_V_per_m2": -6.94, "asymmetry": 0.0, "Vzz_axis": "along c (towards a neighbouring C)", "isotope": "139La", "quadrupole_coupling_size_MHz": 34.6, "highest_NQR_line_MHz": 7.41}, "La2": {"Vzz_1e21_V_per_m2": -5.29, "asymmetry": 0.36, "Vzz_axis": "at right angles to c (towards a neighbouring C)", "isotope": "139La", "quadrupole_coupling_size_MHz": 26.3, "highest_NQR_line_MHz": 5.57}, "C": {"Vzz_1e21_V_per_m2": 1.32, "asymmetry": 0.0}, "S": {"Vzz_1e21_V_per_m2": 1.12, "asymmetry": 0.53, "isotope": "33S", "quadrupole_coupling_size_MHz": 1.87, "highest_NQR_line_MHz": 0.98}}}, "structure": {"cell": {"a": 9.216, "c": 5.847}, "sites": [["La", "2a", 0, 0, 0], ["La", "8h", 0.2231, 0.4076, 0], ["C", "2b", 0, 0, 0.5], ["S", "8h", 0.0951, 0.6985, 0]], "relaxed_in": "r²SCAN", "starting_structure": "a calculated one from the Alexandria database"}, "ground_state": {"method": "r²SCAN", "program": "dft", "energy_above_hull_meV_per_atom": 15, "magnetic_order": "none"}, "notes_on_the_results": {"notes": ["At C and S, a coarser mesh of k-points may change the gradient by up to a quarter, or by 0.04 × 10²¹ V/m² where it is small."]}, "run_times": {"this_property": ["r²SCAN single point with electric field gradients, 2 runs (10 atoms): 11 s (768 k-points) and 21 s (2,048 k-points) on 16 vCPUs (AMD EPYC)."]}}